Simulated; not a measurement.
{"series": "Core levels of the products of the adsorption of XeF2 on H-ended Si", "what_changes": "the face", "about": "These values are gathered from the members' own records, and the series may have further members that aren't given here. A pair of members is compared in the methods that have both. The methods disagree on it if two put it in opposite orders, each by more than any stated margin, and it's otherwise too close to tell if one is within that margin. Signs are counted likewise. A percentage is null where the mean size is within the margin. Agreement between methods doesn't show that they're right.", "quantities": [{"quantity": "F 1s binding energy from the clean face's vacuum level, in eV", "methods_and_checks": ["Plane-wave PAW DFT in VASP 6.6.1, as the difference of total energies with and without a core hole, corrected on a surface for the hole's periodic images. Each functional takes the same structure, which r²SCAN+rVV10 in our DFT code relaxed, mostly from a learned potential's proposal. Each element's binding energies are tied to one measured line, so the functionals' agreement on their size shows little, and it's their changes between members that test them. The runs have a frozen core, and on our test molecules r²SCAN's 2p shifts of Al, Si, P and S were on average 6 to 7% larger than all-electron PySCF's, by up to 0.6 eV, and some metals' were off by as large a share or more. A small shift whose initial- and final-state parts nearly cancel can be off by a larger one. A member with unlike atoms of an element gives the sort that its note names. Unless the quantity names an element, that atom can be of another element from one member to the next, as the one that binds comes first. Outside metals each face has its own zero, its vacuum level, so a change of binding energy between faces includes that of their potentials, and spectra wouldn't show it as it stands. Members can differ in their site and coverage, and their own records have the known errors."], "members": [{"member": "Si(100)-(2×1), with one H on each dimer atom", "note": "1s of F, bonded to Si of the surface; its sort is unchecked against measurements", "r²SCAN": 690.27, "HSE06": 690.16, "PBEsol": 690.2}, {"member": "Si(110), with one H on each top Si atom", "note": "1s of F, bonded to Si of the surface; its sort is unchecked against measurements", "r²SCAN": 690.07, "HSE06": 689.96, "PBEsol": 690.01}, {"member": "Si(111), with one H on each top Si atom", "note": "1s of F, bonded to Si of the surface; its sort is unchecked against measurements", "r²SCAN": 690.72, "HSE06": 690.61, "PBEsol": 690.65}], "agreement": {"margin": 0.1, "all methods": {"on_each_member's_sign": {"agree": 3, "disagree": 0}, "on_each_pair's_order": {"agree": 3, "disagree": 0}}, "HSE06 against r²SCAN": {"on_each_member's_sign": {"agree": 3, "disagree": 0}, "on_each_pair's_order": {"agree": 3, "disagree": 0}, "mean_difference": -0.11, "mean_absolute_difference_as_percent_of_the_mean_size": 0.0, "mean_absolute_difference_in_changes_between_members_as_percent_of_their_mean_size": 0.0}, "PBEsol against r²SCAN": {"on_each_member's_sign": {"agree": 3, "disagree": 0}, "on_each_pair's_order": {"agree": 3, "disagree": 0}, "mean_difference": -0.0667, "mean_absolute_difference_as_percent_of_the_mean_size": 0.0, "mean_absolute_difference_in_changes_between_members_as_percent_of_their_mean_size": 1.5}}}, {"quantity": "shift from free XeF2's F bonded to Xe, in eV", "methods_and_checks": ["Plane-wave PAW DFT in VASP 6.6.1, as the difference of total energies with and without a core hole, corrected on a surface for the hole's periodic images. Each functional takes the same structure, which r²SCAN+rVV10 in our DFT code relaxed, mostly from a learned potential's proposal. Each element's binding energies are tied to one measured line, so the functionals' agreement on their size shows little, and it's their changes between members that test them. The runs have a frozen core, and on our test molecules r²SCAN's 2p shifts of Al, Si, P and S were on average 6 to 7% larger than all-electron PySCF's, by up to 0.6 eV, and some metals' were off by as large a share or more. A small shift whose initial- and final-state parts nearly cancel can be off by a larger one. A member with unlike atoms of an element gives the sort that its note names. Unless the quantity names an element, that atom can be of another element from one member to the next, as the one that binds comes first. Outside metals each face has its own zero, its vacuum level, so a change of binding energy between faces includes that of their potentials, and spectra wouldn't show it as it stands. Members can differ in their site and coverage, and their own records have the known errors."], "members": [{"member": "Si(100)-(2×1), with one H on each dimer atom", "note": "1s of F, bonded to Si of the surface; counted from free XeF2's F bonded to Xe; its sort is unchecked against measurements", "r²SCAN": -1.08, "HSE06": -1.06, "PBEsol": -1.26}, {"member": "Si(110), with one H on each top Si atom", "note": "1s of F, bonded to Si of the surface; counted from free XeF2's F bonded to Xe; its sort is unchecked against measurements", "r²SCAN": -1.28, "HSE06": -1.26, "PBEsol": -1.46}, {"member": "Si(111), with one H on each top Si atom", "note": "1s of F, bonded to Si of the surface; counted from free XeF2's F bonded to Xe; its sort is unchecked against measurements", "r²SCAN": -0.63, "HSE06": -0.61, "PBEsol": -0.82}], "agreement": {"margin": 0.1, "all methods": {"on_each_member's_sign": {"agree": 3, "disagree": 0}, "on_each_pair's_order": {"agree": 3, "disagree": 0}}, "HSE06 against r²SCAN": {"on_each_member's_sign": {"agree": 3, "disagree": 0}, "on_each_pair's_order": {"agree": 3, "disagree": 0}, "mean_difference": 0.02, "mean_absolute_difference_as_percent_of_the_mean_size": 2.0, "mean_absolute_difference_in_changes_between_members_as_percent_of_their_mean_size": 0.0}, "PBEsol against r²SCAN": {"on_each_member's_sign": {"agree": 3, "disagree": 0}, "on_each_pair's_order": {"agree": 3, "disagree": 0}, "mean_difference": -0.183, "mean_absolute_difference_as_percent_of_the_mean_size": 18.4, "mean_absolute_difference_in_changes_between_members_as_percent_of_their_mean_size": 1.5}}}, {"quantity": "Xe 3d5/2 binding energy from the clean face's vacuum level, in eV", "methods_and_checks": ["Plane-wave PAW DFT in VASP 6.6.1, as the difference of total energies with and without a core hole, corrected on a surface for the hole's periodic images. Each functional takes the same structure, which r²SCAN+rVV10 in our DFT code relaxed, mostly from a learned potential's proposal. Each element's binding energies are tied to one measured line, so the functionals' agreement on their size shows little, and it's their changes between members that test them. The runs have a frozen core, and on our test molecules r²SCAN's 2p shifts of Al, Si, P and S were on average 6 to 7% larger than all-electron PySCF's, by up to 0.6 eV, and some metals' were off by as large a share or more. A small shift whose initial- and final-state parts nearly cancel can be off by a larger one. A member with unlike atoms of an element gives the sort that its note names. Unless the quantity names an element, that atom can be of another element from one member to the next, as the one that binds comes first. Outside metals each face has its own zero, its vacuum level, so a change of binding energy between faces includes that of their potentials, and spectra wouldn't show it as it stands. Members can differ in their site and coverage, and their own records have the known errors."], "members": [{"member": "Si(100)-(2×1), with one H on each dimer atom", "note": "3d5/2 of Xe (which has no bond to the surface); its sort is unchecked against measurements", "r²SCAN": 675.15, "HSE06": 675.13, "PBEsol": 675.11}, {"member": "Si(110), with one H on each top Si atom", "note": "3d5/2 of Xe (which has no bond to the surface); its sort is unchecked against measurements", "r²SCAN": 675.07, "HSE06": 675.04, "PBEsol": 675.03}, {"member": "Si(111), with one H on each top Si atom", "note": "3d5/2 of Xe (which has no bond to the surface); its sort is unchecked against measurements", "r²SCAN": 675.15, "HSE06": 675.13, "PBEsol": 675.12}], "agreement": {"margin": 0.1, "all methods": {"on_each_member's_sign": {"agree": 3, "disagree": 0}, "on_each_pair's_order": {"agree": 0, "disagree": 0, "too_close_to_tell": 3}}, "HSE06 against r²SCAN": {"on_each_member's_sign": {"agree": 3, "disagree": 0}, "on_each_pair's_order": {"agree": 0, "disagree": 0, "too_close_to_tell": 3}, "mean_difference": -0.0233, "mean_absolute_difference_as_percent_of_the_mean_size": 0.0, "mean_absolute_difference_in_changes_between_members_as_percent_of_their_mean_size": null}, "PBEsol against r²SCAN": {"on_each_member's_sign": {"agree": 3, "disagree": 0}, "on_each_pair's_order": {"agree": 0, "disagree": 0, "too_close_to_tell": 3}, "mean_difference": -0.0367, "mean_absolute_difference_as_percent_of_the_mean_size": 0.0, "mean_absolute_difference_in_changes_between_members_as_percent_of_their_mean_size": null}}}, {"quantity": "shift from free XeF2's Xe bonded to 2 F, in eV", "methods_and_checks": ["Plane-wave PAW DFT in VASP 6.6.1, as the difference of total energies with and without a core hole, corrected on a surface for the hole's periodic images. Each functional takes the same structure, which r²SCAN+rVV10 in our DFT code relaxed, mostly from a learned potential's proposal. Each element's binding energies are tied to one measured line, so the functionals' agreement on their size shows little, and it's their changes between members that test them. The runs have a frozen core, and on our test molecules r²SCAN's 2p shifts of Al, Si, P and S were on average 6 to 7% larger than all-electron PySCF's, by up to 0.6 eV, and some metals' were off by as large a share or more. A small shift whose initial- and final-state parts nearly cancel can be off by a larger one. A member with unlike atoms of an element gives the sort that its note names. Unless the quantity names an element, that atom can be of another element from one member to the next, as the one that binds comes first. Outside metals each face has its own zero, its vacuum level, so a change of binding energy between faces includes that of their potentials, and spectra wouldn't show it as it stands. Members can differ in their site and coverage, and their own records have the known errors."], "members": [{"member": "Si(100)-(2×1), with one H on each dimer atom", "note": "3d5/2 of Xe (which has no bond to the surface); counted from free XeF2's Xe bonded to 2 F; its sort is unchecked against measurements", "r²SCAN": -4.47, "HSE06": -4.7, "PBEsol": -4.37}, {"member": "Si(110), with one H on each top Si atom", "note": "3d5/2 of Xe (which has no bond to the surface); counted from free XeF2's Xe bonded to 2 F; its sort is unchecked against measurements", "r²SCAN": -4.55, "HSE06": -4.79, "PBEsol": -4.44}, {"member": "Si(111), with one H on each top Si atom", "note": "3d5/2 of Xe (which has no bond to the surface); counted from free XeF2's Xe bonded to 2 F; its sort is unchecked against measurements", "r²SCAN": -4.47, "HSE06": -4.7, "PBEsol": -4.36}], "agreement": {"margin": 0.1, "all methods": {"on_each_member's_sign": {"agree": 3, "disagree": 0}, "on_each_pair's_order": {"agree": 0, "disagree": 0, "too_close_to_tell": 3}}, "HSE06 against r²SCAN": {"on_each_member's_sign": {"agree": 3, "disagree": 0}, "on_each_pair's_order": {"agree": 0, "disagree": 0, "too_close_to_tell": 3}, "mean_difference": -0.233, "mean_absolute_difference_as_percent_of_the_mean_size": 5.2, "mean_absolute_difference_in_changes_between_members_as_percent_of_their_mean_size": null}, "PBEsol against r²SCAN": {"on_each_member's_sign": {"agree": 3, "disagree": 0}, "on_each_pair's_order": {"agree": 0, "disagree": 0, "too_close_to_tell": 3}, "mean_difference": 0.107, "mean_absolute_difference_as_percent_of_the_mean_size": 2.4, "mean_absolute_difference_in_changes_between_members_as_percent_of_their_mean_size": null}}}, {"quantity": "shift from the substrate's own line, of a surface atom that the species has changed, in eV", "methods_and_checks": ["Plane-wave PAW DFT in VASP 6.6.1, as the difference of total energies with and without a core hole, corrected on a surface for the hole's periodic images. Each functional takes the same structure, which r²SCAN+rVV10 in our DFT code relaxed, mostly from a learned potential's proposal. Each element's binding energies are tied to one measured line, so the functionals' agreement on their size shows little, and it's their changes between members that test them. The runs have a frozen core, and on our test molecules r²SCAN's 2p shifts of Al, Si, P and S were on average 6 to 7% larger than all-electron PySCF's, by up to 0.6 eV, and some metals' were off by as large a share or more. A small shift whose initial- and final-state parts nearly cancel can be off by a larger one. A member with unlike atoms of an element gives the sort that its note names. Unless the quantity names an element, that atom can be of another element from one member to the next, as the one that binds comes first. Outside metals each face has its own zero, its vacuum level, so a change of binding energy between faces includes that of their potentials, and spectra wouldn't show it as it stands. Members can differ in their site and coverage, and their own records have the known errors."], "members": [{"member": "Si(100)-(2×1), with one H on each dimer atom", "note": "2p3/2 of surface Si bonded to H and 2 Si, and to F of the species; its sort is unchecked against measurements", "r²SCAN": 1.38, "HSE06": 1.36, "PBEsol": 1.2}, {"member": "Si(110), with one H on each top Si atom", "note": "2p3/2 of surface Si bonded to 3 Si, and to F of the species; its sort is unchecked against measurements", "r²SCAN": 1.14, "HSE06": 1.13, "PBEsol": 1.01}, {"member": "Si(111), with one H on each top Si atom", "note": "2p3/2 of surface Si bonded to 3 Si, and to F of the species; its sort is unchecked against measurements", "r²SCAN": 1.22, "HSE06": 1.23, "PBEsol": 1.1}], "agreement": {"margin": 0.1, "all methods": {"on_each_member's_sign": {"agree": 3, "disagree": 0}, "on_each_pair's_order": {"agree": 1, "disagree": 0, "too_close_to_tell": 2}}, "HSE06 against r²SCAN": {"on_each_member's_sign": {"agree": 3, "disagree": 0}, "on_each_pair's_order": {"agree": 2, "disagree": 0, "too_close_to_tell": 1}, "mean_difference": -0.00667, "mean_absolute_difference_as_percent_of_the_mean_size": 1.1, "mean_absolute_difference_in_changes_between_members_as_percent_of_their_mean_size": 12.5}, "PBEsol against r²SCAN": {"on_each_member's_sign": {"agree": 3, "disagree": 0}, "on_each_pair's_order": {"agree": 1, "disagree": 0, "too_close_to_tell": 2}, "mean_difference": -0.143, "mean_absolute_difference_as_percent_of_the_mean_size": 11.5, "mean_absolute_difference_in_changes_between_members_as_percent_of_their_mean_size": 25.0}}}]}